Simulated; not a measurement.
{"formula": "CuMgF5", "space_group": "C2/c", "property": "vacancy", "of": {"defect": "Mg vacancy", "charge": 0}, "method": {"name": "r²SCAN supercell, relaxed in a fixed cell", "program": "dft", "known_error": "In 25 pure metals the vacancy's energy was 0.3 eV from the measured one on average and up to 1.1 eV off, and five vacancies other than O's in compounds with a gap were 0.2 to 1.1 eV too low; no alloy or metallic compound was checked, and of magnetic compounds only two oxides, whose O vacancies were 0.3 and 0.9 eV too high."}, "notes": ["It is in an antiferromagnetic supercell of 84 atoms that repeats every 10.2 Å.", "In the compound the chemical potential of Mg is at most its element's, and wherever it is lower, the vacancy costs less by as much.", "Only the neutral defect was calculated, though in a crystal with a gap a charged one may cost less.", "The remaining notes are on the crystal's structure and ground state.", "r²SCAN can choose the wrong magnetic order, or give one to a crystal that really has none."], "caution": "Some of these results are doubtful; see the notes after them.", "structure": {"cell": {"a": 8.3, "b": 6.04, "c": 7.161, "beta": 115.47}, "sites": [["Cu", "4a", 0, 0, 0], ["Mg", "4e", 0, 0.4666, 0.25], ["F", "4e", 0, 0.1008, 0.25], ["F", "8f", 0.0209, 0.3053, 0.9652], ["F", "8f", 0.2448, 0.0388, 0.6322]], "relaxed_in": "r²SCAN", "starting_structure": "a calculated one from the Materials Project"}, "values": {"formation_energy_with_its_atom_put_in_its_element_eV": 12.81, "the_same_with_no_atom_moved_eV": 13.6, "element_as": "hcp Mg (space group P6_3/mmc)", "change_of_net_moment_muB": 2.0}, "ground_state": {"method": "r²SCAN", "program": "dft", "energy_above_hull_meV_per_atom": 57, "magnetic_order": "antiferromagnetic"}, "notes_on_the_results": {"notes": ["Relaxing moves the nearest atoms: 5 F by 0.05 to 0.20 Å outwards. The distances that shorten by 0.4 Å or more, to under 3.6 Å, are 1 F–F from 3.42 to 2.99 Å, 5 F–F from 3.62 to 3.13 Å, 1 F–F from 4.01 to 3.19 Å, 1 F–F from 3.70 to 3.25 Å, 2 F–F from 3.99 to 3.31 Å, 2 F–F from 3.95 to 3.43 Å and 2 more, which may include new bonds.", "The crystal's gap in r²SCAN is 1.63 eV, and the vacancy leaves 2.0 empty states in it, about 0.5 eV above the valence band, and 4.0 empty states in it, about 1.1 eV above the valence band. Its filled levels lie up to about 0.3 eV above the valence band.", "Many real oxides, nitrides and halides trap a hole on one or two anions beside a cation's vacancy, and a functional without exact exchange tends to spread it. So such a vacancy's empty levels may lie much deeper in the gap, and nothing here shows that it is a shallow acceptor.", "A learned potential (PET-OMat) finds the crystal itself ready to distort, which may be its own error, so DFT started from the undistorted crystal. There was no general search for other minima, and one may be lower. Four further starting structures for DFT had a new bond between two of the vacancy's anions. One of those gave the lowest form, though those anions moved apart again. Also relaxed: the same site from the undistorted crystal, 0.05 eV higher (its largest move is F's 0.55 Å); the same site from a starting structure with bonded anions, 0.20 eV higher (its largest move is F's 0.47 Å).", "The remaining notes are on the crystal's structure and ground state.", "In its magnetic order, a distortion shifts atoms by up to 0.01 Å, which is averaged out in the structure that is given.", "Without a U, the gap in r²SCAN of a compound with moments on an open d shell can be several times too narrow."]}, "run_times": {"this_property": ["The learned potential PET-OMat, relaxations of a supercell with a vacancy (83 atoms, 1 defect position): 96 s on 16 vCPUs (AMD EPYC).", "r²SCAN relaxation in a fixed cell, 6 runs (8 k-points, spin-polarised): from 73 s (84 atoms, 5 steps) to 3.1 min (83 atoms, 14 steps) on 16 vCPUs (AMD EPYC), summing to 14 min.", "r²SCAN single point, 7 runs (spin-polarised): from 8 s (28 atoms, 24 k-points) to 2.6 min (83 atoms, 3×3×3 k-mesh) on 16 vCPUs (AMD EPYC), summing to 8.8 min.", "Together these used 6.6 vCPU-hours.", "Its runs, timed or not, include those on the perfect crystal, but not any shared ones behind its element's energy."]}}